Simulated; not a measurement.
{"formula": "Zr2Se2S", "space_group": "C2/c", "property": "relaxed structure and formation energy", "method": {"name": "r²SCAN", "program": "dft", "known_error": "On compounds other than oxides and halides in our tests, it missed measured formation enthalpies by 0.06 eV per atom and volumes by 1.6% on average. Its competing phases and elements may have used any of our builds. Put on one zero, their energies agreed within 0.13 meV per atom in nine of ten, but about one magnetic run in fifty ended in another state."}, "notes": ["A learned potential took the relaxation's first steps, and DFT finished it. No distortion of lower symmetry was looked for, except any that an order of spins or orbitals brings, so the crystal may be unstable against one.", "The hull is built from a list of measured and predicted phases of these elements, in the same method. Most of those were relaxed by a learned potential and then loosely by DFT, which in a few left the potential's cell as it was.", "In our tests the cohesive energies of 22 transition metals missed by 0.4 eV per atom on average, and a compound carries its elements' errors in proportion.", "The states at the Fermi level are averaged over about 0.1 eV.", "A label such as Se1 counts that element's sites, in the structure's order."], "structure": {"cell": {"a": 6.473, "b": 11.337, "c": 6.448, "beta": 108.86}, "sites": [["Zr", "8f", 0.2325, 0.0781, 0.0047], ["Se", "4e", 0, 0.4087, 0.25], ["Se", "4e", 0, 0.748, 0.25], ["S", "4e", 0, 0.0857, 0.25]], "relaxed_in": "r²SCAN", "before_relaxation": {"source": "a calculated one from the Alexandria database", "space_group": "C2/c", "cell": {"a": 6.48, "b": 11.387, "c": 6.463, "beta": 109.12}, "sites": [["Zr", "8f", 0.234, 0.0768, 0.0045], ["Se", "4e", 0, 0.4055, 0.25], ["Se", "4e", 0, 0.7481, 0.25], ["S", "4e", 0, 0.0877, 0.25]]}}, "values": {"formation_energy_eV_per_atom": -1.63, "energy_above_hull_meV_per_atom": 60, "cohesive_energy_eV_per_atom": 5.51, "band_gap_eV": 0.0, "states_at_fermi_level_per_eV_per_atom": 0.5, "unenhanced_sommerfeld_coefficient_mJ_per_K2_per_mol_of_atoms": 1.18, "density_g_per_cm3": 5.52, "volume_Å3_per_atom": 22.39, "magnetic_order": "none", "dimensions_of_bonding": 3, "is_polar": false, "nearest_neighbours_Å": {"Zr–S": 2.51, "Zr–Se": 2.69}, "neighbours": {"Zr": "2 S at 2.51 and 2.61 Å and 4 Se at 2.69 to 2.75 Å [ZrS₂Se₄ octahedron, angles 84 to 95°]", "Se1": "4 Zr (2 at 2.72 and 2 at 2.75 Å)", "Se2": "4 Zr (2 at 2.69 and 2 at 2.73 Å)", "S": "4 Zr (2 at 2.51 and 2 at 2.61 Å)"}, "shortest_distances_of_other_pairs_Å": {"Zr–Zr": 3.48}, "lowest_mixture_of_other_formulas": [{"formula": "ZrSe2", "space_group": "P-3m1", "share_of_atoms": 0.6, "formation_energy_eV_per_atom": -1.577, "structure_is_from": "the Materials Project"}, {"formula": "ZrS", "space_group": "P-6m2", "share_of_atoms": 0.4, "formation_energy_eV_per_atom": -1.859, "structure_is_by_analogy": true}], "energy_above_that_mixture_meV_per_atom": 60}, "notes_on_the_results": {"notes": ["Through its 4 Se and 2 S, Zr shares edges with 7 Zr, and corners with 4 Zr (Zr–S/Se–Zr 174 to 176°).", "The formation energy is relative to ω-Zr (lower in r²SCAN than its usual form), trigonal Se and orthorhombic S₈.", "Another structure of this formula, one from Alexandria in space group Immm, lies 18 meV per atom below the crystal. That structure has a formation energy of −1.648 eV per atom and 22.1 Å³ per atom, and is listed with 5 atoms in its primitive cell. On its own mesh of k-points, that structure's gap is zero in r²SCAN.", "No lower state came from starting with parallel or opposed spins."]}, "run_times": {"relaxation_and_ground_state": ["The learned potential PET-MAD, first guess at the structure, which DFT may not use (10 atoms): 19 s on 4 vCPUs (AMD EPYC).", "r²SCAN single point, 3 runs (10 atoms): from 18 s (180 k-points, light settings) to 48 s (36 k-points, spin-polarised) on 4 vCPUs (Intel Xeon), summing to 88 s.", "r²SCAN single point, 9 runs: from 9 s to 27 s (both of those: 10 atoms, 160 k-points, spin-polarised, light settings) on 16 vCPUs (Intel Xeon), summing to 2.4 min.", "r²SCAN relaxation (10 atoms, 192 k-points, 7 steps): 22 s on 16 vCPUs (Intel Xeon).", "r²SCAN single point with band energies (10 atoms, 6×6×6 k-mesh, bands at 282 k-points): 18 s on 16 vCPUs (Intel Xeon).", "Together these used 57 vCPU-minutes."]}}